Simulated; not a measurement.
{"series": "Interstitial H at the perfect 60° dislocation (glide set) in diamond-cubic elements", "what_changes": "the host", "about": "These values are gathered from the members' own records, and the series may have further members that aren't given here. A pair of members is compared in the methods that have both. The methods disagree on it if two put it in opposite orders, each by more than any stated margin, and it's otherwise too close to tell if one is within that margin. Signs are counted likewise. A percentage is null where the mean size is within the margin. Agreement between methods doesn't show that they're right.", "quantities": [{"quantity": "the binding energy at the best place found, with the Fermi level at mid-gap unless a note says otherwise, in eV (positive for attraction)", "methods_and_checks": ["Plane-wave PAW DFT, on periodic arrays of dislocations 1 to 4 nm apart. r²SCAN relaxed the structures, and the other methods are single points. This kind of calculation missed its small check against measurements. In Si, r²SCAN binds neutral O 44% and neutral B 90% more strongly than measured, and neutral Au 53% more weakly, though measurements average over sites. A weaker check of sites, mostly against images of nitride alloys, passed with 9 of 10: in eight cases in GaN, AlN and diamond (four from one experiment) r²SCAN puts the solute on the observed side of the core, as its size alone would, and in GaN it picks the dislocation that gathers more Al, but not the one that gathers more Mg. Binding energies in other hosts, and the charge levels, are unchecked."], "members": [{"member": "diamond", "r²SCAN": 4.05, "HSE06": 4.11, "dielectric-dependent r²SCAN hybrid": 4.17}, {"member": "Si", "note": "Its charge is 0 at the core and +1 in the perfect crystal. In r²SCAN the clean cell would itself take up charge at that Fermi level, so the neutral line isn't the true reference there.", "r²SCAN": 0.87, "HSE06": 0.73, "dielectric-dependent r²SCAN hybrid": 0.88}], "agreement": {"margin": 0.03, "all methods": {"on_each_member's_sign": {"agree": 2, "disagree": 0}, "on_each_pair's_order": {"agree": 1, "disagree": 0}}, "HSE06 against r²SCAN": {"on_each_member's_sign": {"agree": 2, "disagree": 0}, "on_each_pair's_order": {"agree": 1, "disagree": 0}, "mean_difference": -0.04, "mean_absolute_difference_as_percent_of_the_mean_size": 4.1, "mean_absolute_difference_in_changes_between_members_as_percent_of_their_mean_size": 6.3}, "dielectric-dependent r²SCAN hybrid against r²SCAN": {"on_each_member's_sign": {"agree": 2, "disagree": 0}, "on_each_pair's_order": {"agree": 1, "disagree": 0}, "mean_difference": 0.065, "mean_absolute_difference_as_percent_of_the_mean_size": 2.6, "mean_absolute_difference_in_changes_between_members_as_percent_of_their_mean_size": 3.5}}}]}